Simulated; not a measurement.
{"title": "A matched pair for the selective deposition of Ru: Ru(tmm)(CO)₃, with Si(nPr)(OMe)₃ as the inhibitor, on Pt(111) and on SiO₂", "precursor": "Ru(tmm)(CO)₃ [tricarbonyl(trimethylenemethane)ruthenium]", "inhibitor": "Si(nPr)(OMe)₃ [trimethoxy(propyl)silane]", "co-reactant": "H₂ [hydrogen]", "series": ["Selective deposition: Ru(tmm)(CO)₃ [tricarbonyl(trimethylenemethane)ruthenium], after Si(nPr)(OMe)₃ [trimethoxy(propyl)silane], on two surfaces. The first is each member in turn, and the second is amorphous SiO₂ with 4.1 OH per nm²", "Selective deposition: Ru(tmm)(CO)₃ [tricarbonyl(trimethylenemethane)ruthenium], after each inhibitor, on two surfaces. The first is bare Pt(111), and the second is amorphous SiO₂ with 4.1 OH per nm²"], "method": "Plane-wave PAW DFT, on periodic slabs. Learned potentials quenched any glass and proposed the poses and paths, and r²SCAN+rVV10 refined the lowest, so it gives the structures, bond lengths and charges. The other functionals' energies are single points on those structures, with hybrids only where the slab has a gap. A lower pose or path may exist, and only a few sorts of first reaction were searched. On a layer those were up to three sorts at what is left of the surface, and one attack on the inhibitor.", "known_errors": "Such calculations failed our test of whether they predict a measured selectivity. A kinetic rule, which we fixed beforehand, turned their energies into a call of growth on one surface, on the other, or with no selectivity. It was right for 22 of 50 published cases (44%), where always saying “no selectivity” is right for 25. Of the 25 selective cases it got 6 and had 3 backwards, and it called 9 of the other 25 selective. Where all the functionals agreed it was right for 19 of 38. On 24 further cases it got 11, as does that same guess. This tests the slabs, the energies and that rule together, and says nothing of any one energy's accuracy. The simpler comparisons of rates that are given here weren't tested themselves, and neither they nor the methods' agreement should be read as a forecast of whether or where a film grows. Each surface is one small, ideal patch, which is taken to stay as it is. A rate is that of the most reactive site that was found, however scarce, so a face with few such sites can seem as reactive as one with many. Steps, grain boundaries, dirt, later reactions, the precursor's decomposition in the gas and the growth of nuclei are left out, so a ratio of first steps' rates isn't a film's selectivity. This method's transition states missed our check against measurements: r²SCAN+rVV10 put 18 of 19, mostly of small molecules on silicon and metals, lower against the gas than experiments do, and was off by 0.38 eV on average (76% of their mean size, or 3.7 decades in a rate at 250 °C), and rev-vdW-DF2 by 0.30 eV (59%). A second check judged r²SCAN+rVV10's mean errors by pass marks that we fixed beforehand. Its measurements are mostly of small molecules, and its desorptions mostly of weakly bound ones, near 200 K. The 55 free-energy barriers to desorption from metals were 22% off, mostly too high, which passes, but is no better than guessing one value for all (rev-vdW-DF2 was 30% off, mostly too low, and misses). Without Au and Ag r²SCAN+rVV10's error is 32%, which would miss. The 31 on bare oxides and graphite were 18% off, which passes (rev-vdW-DF2 was 29% off, and misses). The 20 prefactors of desorption were 1.5 decades off, mostly too high, which only just passes, but is no better than guessing one value for all. The 16 free-energy barriers to a first reaction on metals were 26% off, mostly too low, which misses (rev-vdW-DF2 was 26% off, mostly too low, and misses). The 14 free-energy barriers to a layer's decomposition on metals were 51% off, mostly too high, which misses, and is no better than guessing one value for all (rev-vdW-DF2 was 50% off, and misses). The worst was four times too high, in a perfect layer that left its fragments no free site, and 3 more layers gave no value. The 10 chances that a precursor reacts at a collision were 4.2 decades off, too high in 8, which misses, and is no better than guessing one value for all (rev-vdW-DF2 was 4.0 decades off, too high in 8, and misses). About half of those references are our estimates from the dose that saturates a face, whereas the calculation is for its best site. The 12 chances that H₂ or CH₄ reacts at a collision with a metal were 1.6 decades off, too high in 12, which passes (rev-vdW-DF2 was 1.0 decades off, too high in 10, and passes). The 43 full layers' densities were 27% off, which misses. On metals the outcome was right for 42 of 43 molecules that react on heating, and 18 of 27 that leave whole, which misses. Another 5 of its slowest cases hadn't ended. No rate was checked for a precursor of Mo, Ru or Hf, on a native oxide, or for any precursor on a layer. The SiO₂ slab isn't in its lowest form. The values here count from the slab as it was prepared, unless they say otherwise.", "definitions": "Energies are electronic ones, in eV, with no zero-point term. A binding energy, a top and a reaction energy count from the surface and the molecule apart, and are negative where they lie lower. A reaction's top is its highest saddle, or what stands in for one, and its products may lie higher still. Its barrier is that top above the whole molecule's bound state, as it's given. No barrier was searched between that state and the gas or a path's start, so the desorption barrier is taken as the binding's size. A reaction's values are those of the site where its path was followed, and its product may lie lower at another. A table of the fastest reaction's rates takes each method's own fastest at each temperature. But on a layer each reaction's way in from the gas was followed too, and gives the top where it's the harder step. A layer's loss counts from the intact layer, with any co-reactant apart. It's that of one of the better-held molecules, so a weaker one may go sooner, and the last ones later. A method that has no value for it is given r²SCAN+rVV10's in the fates. Those and the uptakes are a freshly dosed layer's, before any co-reactant. A star marks what is bound to the surface, and ·H a molecule or ligand that has taken up a hydrogen.", "rates": {"about": "Rates are by transition-state theory, from each named method's energies on r²SCAN+rVV10's structures, with a value for each temperature. The spread is the range of the methods' logarithms. rev-vdW-DF2 and optB88-vdW are close kin, so their agreement shows little. Gases are ideal, with their translation, rigid rotation, symmetry number and spin. Calculated vibrations are r²SCAN+rVV10's harmonic ones, of the whole molecule and of the surface's light atoms that it engages. A small imaginary one counts as real, and any under 50 cm⁻¹ is raised to that. Estimated vibrations come from a rule of ours, which turns a gas's rigid motions into soft vibrations and is fitted to calculated ones, so their prefactors are only typical ones. On 919 calculated states, most of them outside that fit, it misses the free energy's thermal part by 12% on average (about 13-fold in a rate at 280 °C), and by far more with bulky ligands, so it's shifted to match a like calculated state where there is one. For a bulky precursor that is bonded or reacting on an insulator's layer, that shift instead comes from fits of ours to how tightly its structure is held, made on about 4,000 calculated states. With each face left out in turn, they miss those states' thermal part by 5% on average (about threefold in a rate at 250 °C). They're less sure in the most crowded states, and at a top that is no saddle. On a conductor's layer the same fits are used, and are less sure, since they were made on insulators. They're corrected there by half of their mean miss on the clean face, for that precursor or else for others. Every site is taken to cover 0.2 nm², to match the calculated one, to ignore its neighbours and to trap each molecule that strikes it while it's empty. Desorption follows from that by detailed balance. “At once” marks a constant over kT/h, about 10¹³ s⁻¹, where this theory fails and no spread is given. A reaction's rate is how fast an unreacted site is converted for good, if that were its only reaction. A product can fall back until its by-product leaves, or until a further step uses it up, which is assumed to take a second. Only the time that a site spends unreacted is counted, so a rate can exceed that step's. A layer's group that leaves as a molecule counts as lost only once it's in the gas. An H atom that splits off an arriving molecule on a metal is assumed not to return. The rate includes the wait for a molecule, so it can't exceed the collisions, and methods that all reach that limit may still differ on the barrier. Tunnelling, other conformers and a weakly bound molecule's free gliding are left out, so the spread isn't the whole error. These are single steps on an ideal face, and not rates of growth.", "celsius": [150, 250, 350], "pressures_Pa": {"precursor": 10, "inhibitor": 100, "co-reactant": 100}}, "surfaces": {"Pt(111)": {"is": "bare Pt(111)", "work_function_eV": {"r²SCAN+rVV10": 5.82}}, "SiO₂": {"is": "amorphous SiO₂ with 4.1 OH per nm²", "note": "This is one patch of 1.5 nm² of one glass, whose sites differ from each other and from other patches'. It has strained small rings, and hollows about 5 Å deep.", "its_form_here": "These are the values of another form of the surface, 0.02 eV below the prepared one in r²SCAN+rVV10, to which it relaxed once a molecule was taken off.", "slab's_band_edges_from_the_vacuum_eV": {"r²SCAN+rVV10": {"highest_filled": -7.92, "lowest_empty": -1.73}, "HSE06-D3(BJ)": {"highest_filled": -8.86, "lowest_empty": -1.55}}}}, "precursor_on_the_clean_surfaces": {"Pt(111)": {"cell": "1.07 nm², 64 atoms before the gas, 3×3 k-points and 570 eV", "doubts": ["Some of these results are doubtful; see the notes after them."], "whole_molecule": {"held_by": "4 bonds between its C and the face's Pt and 4 bonds between its Ru and the face's Pt", "shortest_distances_Å": {"its C to the face's Pt": 2.03, "its Ru to the face's Pt": 2.57}, "its_most_stretched_bond": "Ru–C, by 75%", "bader_charge_of_the_bound_molecule_e": 0.16, "binding_energy_eV": {"r²SCAN+rVV10": -3.96, "rev-vdW-DF2": -3.3, "optB88-vdW": -3.35, "spread": "0.66 eV (17%)"}, "vibrations": "calculated", "desorption": {"log10_prefactor_per_second_at_250_C": 19.2, "log10_rate_constant_per_second": {"r²SCAN+rVV10": [-27.4, -18.4, -12.4], "rev-vdW-DF2": [-19.5, -12.0, -7.0], "optB88-vdW": [-20.0, -12.5, -7.4], "spread": [7.9, 6.4, 5.4]}}}, "fastest_reaction_by_r²SCAN+rVV10_at_250_C": {"equation": "Ru(tmm)(CO)₃ → C₇H₅O₃Ru* + H*, by C–H scission", "doubts": ["Some of these results are doubtful; see the notes after them."], "sort": "scission of one of its C–H bonds", "lengths_at_its_top_Å": {"C–H, parting": 1.53}, "bader_charge_of_the_gas's_atoms_at_its_end_e": 0.03, "reaction_energy_eV": {"r²SCAN+rVV10": -3.61, "rev-vdW-DF2": -2.88, "optB88-vdW": -2.78, "spread": "0.83 eV (23%)"}, "vibrations": "calculated and estimated", "log10_prefactor_per_second_at_250_C": 13.4, "notes_on_the_results": {"doubts": ["By r²SCAN+rVV10 at 250 °C its H could return within a second, so its rate holds only if that H is carried off."]}}, "other_reactions": [{"equation": "Ru(tmm)(CO)₃ → Ru(tmm)(CO)₂* + CO*", "doubts": ["Some of these results are doubtful; see the notes after them."], "r²SCAN+rVV10": {"reaction_energy_eV": -3.88}, "notes_on_the_results": {"doubts": ["At 250 °C its product mostly falls back.", "Its reaction energy is that of a lower form of the product, to which no way was calculated."]}}], "notes_on_the_results": {"doubts": ["The bound molecule has a bond far longer than in the gas (Ru–C, by 75%), so it's only loosely called whole. Its binding, and the barriers that count from it, are those of a molecule that has already opened or partly come apart.", "The program warned of the electronic state or energy of the bound molecule (unconfirmed nonmagnetic state)."]}}, "SiO₂": {"whole_molecule": {"held_by": "1 hydrogen bond between its O and the face's H", "shortest_distances_Å": {"its O to the face's H": 2.04}, "bader_charge_of_the_bound_molecule_e": 0.04, "binding_energy_eV": {"r²SCAN+rVV10": -0.86, "rev-vdW-DF2": -0.73, "optB88-vdW": -1.06, "HSE06-D3(BJ)": -0.93, "ωB97M-V": -0.89, "spread": "0.33 eV (38%)"}, "vibrations": "calculated", "desorption": {"log10_prefactor_per_second_at_250_C": 17.6, "log10_rate_constant_per_second": {"r²SCAN+rVV10": [8.8, 10.5, 11.6], "rev-vdW-DF2": [10.3, 11.7, 12.7], "optB88-vdW": [6.3, 8.5, 9.9], "HSE06-D3(BJ)": [7.9, 9.8, 11.0], "ωB97M-V": [8.4, 10.2, 11.4], "spread": [4.0, 3.2, 2.8]}}}, "fastest_reaction_by_r²SCAN+rVV10_at_250_C": {"equation": "O–H* + Ru(tmm)(CO)₃ → O–Ru(CO)₃(tmm·H)*", "doubts": ["Some of these results are doubtful; see the notes after them."], "sort": "addition of the face's O–H to its tmm ligand and its Ru", "lengths_at_its_top_Å": {"O–H, parting": 1.51, "H–C, forming": 1.3, "Ru–O, forming": 3.41}, "bader_charge_of_the_gas's_atoms_at_its_end_e": 0.73, "reaction_energy_eV": {"r²SCAN+rVV10": -1.23, "rev-vdW-DF2": -1.05, "optB88-vdW": -1.39, "HSE06-D3(BJ)": -1.19, "ωB97M-V": -1.33, "spread": "0.34 eV (28%)"}, "vibrations": "calculated", "log10_prefactor_per_second_at_250_C": 12.0, "notes_on_the_results": {"doubts": ["By r²SCAN+rVV10 at 250 °C its product mostly falls back, so its rate rests on the assumed further step, and would be higher if that is quicker.", "Its reaction energy is that of a lower form of the product, to which no way was calculated."]}}, "other_reactions": [{"equation": "Ru(tmm)(CO)₃ → Ru(tmm)(CO)₂* + CO", "doubts": ["Some of these results are doubtful; see the notes after them."], "r²SCAN+rVV10": {"reaction_energy_with_the_by_product_in_the_gas_eV": 0.93}, "notes_on_the_results": {"doubts": ["Its saddle is very loose, or another motion's."]}}]}}, "inhibitor_on_the_clean_surfaces": {"Pt(111)": {"cell": "1.07 nm², 64 atoms before the gas, 3×3 k-points and 570 eV", "doubts": ["Some of these results are doubtful; see the notes after them."], "whole_molecule": {"held_by": "no bond or hydrogen bond, going by distances", "shortest_distances_Å": {"its O to the face's Pt": 2.37}, "bader_charge_of_the_bound_molecule_e": 0.09, "binding_energy_eV": {"r²SCAN+rVV10": -1.49, "rev-vdW-DF2": -1.08, "optB88-vdW": -1.28, "spread": "0.41 eV (28%)"}, "vibrations": "calculated", "desorption": {"log10_prefactor_per_second_at_250_C": 19.7, "log10_rate_constant_per_second": {"r²SCAN+rVV10": [2.7, 6.0, 8.2], "rev-vdW-DF2": [7.6, 9.9, 11.5], "optB88-vdW": [5.3, 8.0, 9.9], "spread": [4.9, 3.9, 3.3]}}}, "fastest_reaction_by_r²SCAN+rVV10_at_250_C": {"equation": "Si(nPr)(OMe)₃ → C₆H₁₅O₃Si* + H*, by C–H scission", "doubts": ["Some of these results are doubtful; see the notes after them."], "sort": "scission of one of its C–H bonds", "lengths_at_its_top_Å": {"C–H, parting": 1.43}, "bader_charge_of_the_gas's_atoms_at_its_end_e": -0.03, "reaction_energy_eV": {"r²SCAN+rVV10": -1.65, "rev-vdW-DF2": -1.1, "optB88-vdW": -1.18, "spread": "0.55 eV (33%)"}, "vibrations": "calculated and estimated", "log10_prefactor_per_second_at_250_C": 12.7, "notes_on_the_results": {"doubts": ["By r²SCAN+rVV10 at 250 °C its H could return within a second, so its rate holds only if that H is carried off.", "Its reaction energy is that of a lower form of the product, to which no way was calculated."]}}, "other_reactions": [{"equation": "Si(nPr)(OMe)₃ → Si(nPr)(OMe)₂* + OMe*", "r²SCAN+rVV10": {"reaction_energy_eV": -0.86}, "notes_on_the_results": {"doubts": ["At 250 °C its product mostly falls back."]}}], "notes_on_the_results": {"doubts": ["The program warned of the electronic state or energy of the bound molecule (unconfirmed nonmagnetic state)."]}}, "SiO₂": {"whole_molecule": {"held_by": "2 hydrogen bonds between its O and the face's H", "shortest_distances_Å": {"its O to the face's H": 1.68}, "bader_charge_of_the_bound_molecule_e": 0.07, "binding_energy_eV": {"r²SCAN+rVV10": -1.42, "rev-vdW-DF2": -1.36, "optB88-vdW": -1.7, "HSE06-D3(BJ)": -1.54, "ωB97M-V": -1.47, "spread": "0.34 eV (24%)"}, "vibrations": "calculated", "desorption": {"log10_prefactor_per_second_at_250_C": 20.5, "log10_rate_constant_per_second": {"r²SCAN+rVV10": [4.8, 7.8, 9.9], "rev-vdW-DF2": [5.6, 8.5, 10.4], "optB88-vdW": [1.5, 5.2, 7.6], "HSE06-D3(BJ)": [3.4, 6.7, 8.9], "ωB97M-V": [4.3, 7.4, 9.5], "spread": [4.1, 3.3, 2.8]}}}, "fastest_reaction_by_r²SCAN+rVV10_at_250_C": {"equation": "O–H* + Si(nPr)(OMe)₃ → O–Si(nPr)(OMe)₂* + MeOH", "sort": "exchange of its OMe with the face's O–H", "lengths_at_its_top_Å": {"O–H, parting": 1.36, "Si–O, parting": 1.78, "H–O, forming": 1.08, "Si–O, forming": 2.09}, "reaction_energy_with_the_by_product_in_the_gas_eV": {"r²SCAN+rVV10": -0.9, "rev-vdW-DF2": -0.85, "optB88-vdW": -1.02, "HSE06-D3(BJ)": -1.0, "ωB97M-V": -0.91, "spread": "0.17 eV (19%)"}, "desorption_barrier_of_the_by_product_eV": {"r²SCAN+rVV10": 0.4, "rev-vdW-DF2": 0.32, "optB88-vdW": 0.43, "HSE06-D3(BJ)": 0.33, "ωB97M-V": 0.39, "spread": "0.11 eV (27%)"}, "vibrations": "calculated", "log10_prefactor_per_second_at_250_C": 12.0}}}, "inhibitor_layers": {"Pt(111)": {"form": "a layer of SiC₆H₁₅O₃ from Si(nPr)(OMe)₃, held by C–Pt bonds (Si(nPr)(OMe)₃ → SiC₆H₁₅O₃* + ½ H₂)", "molecules_in_the_cell": 3, "molecules_per_nm2": 1.8, "height_Å": 6.5, "bonds_to_the_face": {"C–Pt": {"for_each_molecule": 1.0, "mean_Å": 2.09}}, "share_of_the_face_hidden_from_above": 0.89, "widest_opening_from_above_Å": 1.7, "widest_opening_with_one_missing_Å": 5.9, "energy_of_adding_the_first_eV": {"r²SCAN+rVV10": -1.28, "rev-vdW-DF2": -0.84, "optB88-vdW": -0.96, "spread": "0.44 eV (34%)"}, "loss_by_heat": {"equation": "C₆H₁₅O₃Si* → C₆H₁₄O₃Si + H*", "doubts": ["Some of these results are doubtful; see the notes after them."], "note": "In r²SCAN+rVV10 its top is crossed far faster than this, and the rate is set by the escape of what leaves.", "reaction_energy_with_the_by_product_adsorbed_eV": {"r²SCAN+rVV10": 0.21, "rev-vdW-DF2": 0.25, "optB88-vdW": 0.33, "spread": "0.12 eV (57%)"}, "reaction_energy_with_the_by_product_in_the_gas_eV": {"r²SCAN+rVV10": 2.05, "rev-vdW-DF2": 1.7, "optB88-vdW": 1.99, "spread": "0.35 eV (17%)"}, "vibrations": "calculated", "log10_rate_per_molecule_per_second": {"r²SCAN+rVV10": [-1.6, 2.7, 5.6], "rev-vdW-DF2": [2.7, 6.2, 8.2], "optB88-vdW": [-0.7, 3.5, 6.3], "spread": [4.3, 3.5, 2.6]}, "notes_on_the_results": {"doubts": ["The layer is crowded, in that its weakest molecule gains 0.3 eV less than a lone one in r²SCAN+rVV10. Any one molecule's loss can relieve that, so a fast loss may only thin the layer."]}}, "loss_by_H₂": {"equation": "C₆H₁₅O₃Si* + H₂ → Si(nPr)(OMe)₃ + H*", "doubts": ["Some of these results are doubtful; see the notes after them."], "reaction_energy_with_the_by_product_in_the_gas_eV": {"r²SCAN+rVV10": 0.48, "rev-vdW-DF2": 0.29, "optB88-vdW": 0.65, "spread": "0.36 eV (75%)"}, "vibrations": "calculated", "log10_rate_per_molecule_per_second": {"r²SCAN+rVV10": [2.3, 2.7, 3.0], "rev-vdW-DF2": [1.3, 1.9, 2.3], "optB88-vdW": [0.7, 1.4, 1.9], "spread": [1.6, 1.3, 1.1]}, "notes_on_the_results": {"doubts": ["Its saddle is very loose, or another motion's.", "The layer is crowded, in that its weakest molecule gains 0.3 eV less than a lone one in r²SCAN+rVV10. Any one molecule's loss can relieve that, so a fast loss may only thin the layer."]}}}, "SiO₂": {"form": "a layer of SiC₅H₁₃O₂ from Si(nPr)(OMe)₃, held by Si–O bonds, in place of some of the face's H (Si(nPr)(OMe)₃ + H* → SiC₅H₁₃O₂* + CH₄O)", "molecules_in_the_cell": 4, "molecules_per_nm2": 2.8, "height_Å": 4.7, "bonds_to_the_face": {"Si–O": {"for_each_molecule": 1.0, "mean_Å": 1.64}}, "hydrogen_bonds": {"the face's O–H to its O": {"for_each_molecule": 0.2, "mean_Å": 1.66}}, "share_of_the_face_hidden_from_above": 0.97, "widest_opening_from_above_Å": 0.7, "widest_opening_with_one_missing_Å": 4.2, "face's_protons_left_in_the_cell": {"O–H": 2}, "energy_of_adding_the_first_eV": {"r²SCAN+rVV10": -0.97, "rev-vdW-DF2": -0.94, "optB88-vdW": -1.12, "HSE06-D3(BJ)": -1.1, "ωB97M-V": -1.0, "spread": "0.18 eV (19%)"}, "loss_by_heat": {"equation": "C₅H₁₃O₂Si* + H* → C₃H₈ + C₂H₆O₂Si*", "doubts": ["The step C₅H₁₃O₂Si* + H* → C₃H₈ + C₂H₆O₂Si* uses up a cell's 2 remaining acidic H, so by itself it can take at most 2 of its 4 molecules, and only thins the layer.", "Some of these results are doubtful; see the notes after them."], "reaction_energy_with_the_by_product_in_the_gas_eV": {"r²SCAN+rVV10": -0.63, "rev-vdW-DF2": -0.66, "optB88-vdW": -0.49, "HSE06-D3(BJ)": -0.66, "ωB97M-V": -0.55, "spread": "0.17 eV (27%)"}, "vibrations": "calculated", "log10_rate_per_molecule_per_second": {"r²SCAN+rVV10": [-17.2, -11.5, -7.6], "rev-vdW-DF2": [-16.5, -10.9, -7.1], "optB88-vdW": [-17.7, -11.9, -8.0], "HSE06-D3(BJ)": [-17.9, -12.1, -8.1], "ωB97M-V": [-19.4, -13.3, -9.1], "spread": [2.9, 2.4, 2.0]}, "notes_on_the_results": {"doubts": ["A stretch of its way has no located saddle, and a higher one may lie there.", "The step C₅H₁₃O₃Si* + H* → C₅H₁₄O₃Si uses up a cell's 2 remaining acidic H, so by itself it can take at most 2 of its 4 molecules, and only thins the layer.", "The layer is crowded, in that its weakest molecule gains 0.3 eV less than a lone one in r²SCAN+rVV10. Any one molecule's loss can relieve that, so a fast loss may only thin the layer."]}}, "loss_by_H₂": {"equation": "C₅H₁₃O₂Si* + H₂ → C₅H₁₄O₂Si + H*", "doubts": ["Some of these results are doubtful; see the notes after them."], "reaction_energy_with_the_by_product_in_the_gas_eV": {"r²SCAN+rVV10": 2.1, "rev-vdW-DF2": 1.87, "optB88-vdW": 2.33, "HSE06-D3(BJ)": 1.99, "ωB97M-V": 2.19, "spread": "0.46 eV (22%)"}, "vibrations": "calculated", "log10_rate_per_molecule_per_second": {"r²SCAN+rVV10": [-28.0, -22.1, -18.1], "rev-vdW-DF2": [-27.4, -21.6, -17.6], "optB88-vdW": [-28.2, -22.2, -18.2], "HSE06-D3(BJ)": [-28.0, -22.1, -18.0], "ωB97M-V": [-29.0, -22.9, -18.7], "spread": [1.6, 1.3, 1.1]}, "notes_on_the_results": {"doubts": ["This is of H₂'s binding. No bound state of the whole molecule was found.", "The layer is crowded, in that its weakest molecule gains 0.3 eV less than a lone one in r²SCAN+rVV10. Any one molecule's loss can relieve that, so a fast loss may only thin the layer."]}}, "notes_on_the_results": {"doubts": ["By r²SCAN+rVV10 this form wouldn't be taken up in 100 s at 100 Pa and then stay for a second, between 100 and 300 °C, so the layer may not form."]}}}, "precursor_on_a_full_layer": {"Pt(111)": {"note": "These take the layer as given, though r²SCAN+rVV10 doesn't show it to stay at 250 or 350 °C.", "cell": "1.67 nm², with 175 atoms in the slab and its layer, 2×2 k-points and a cutoff of 570 eV", "whole_molecule": {"held_by": "no bond or hydrogen bond, going by distances", "shortest_distances_Å": {"its O to an inhibitor's H": 2.35}, "height_of_its_Ru_above_the_undisturbed_layer's_highest_heavy_atom_Å": 1.3, "bader_charge_of_the_bound_molecule_e": -0.02, "binding_energy_eV": {"r²SCAN+rVV10": -0.59, "rev-vdW-DF2": -0.45, "optB88-vdW": -0.71, "spread": "0.26 eV (44%)"}, "vibrations": "estimated", "desorption": {"log10_prefactor_per_second_at_250_C": 17.6, "log10_rate_constant_per_second": {"r²SCAN+rVV10": [11.9, 13.0, "at once"], "rev-vdW-DF2": ["at once", "at once", "at once"], "optB88-vdW": [10.4, 11.8, 12.7]}}}, "other_reactions": [{"equation": "Ru(tmm)(CO)₃ → C₇H₅O₃Ru* + H*, by C–H scission", "doubts": ["Some of these results are doubtful; see the notes after them."], "r²SCAN+rVV10": {"reaction_energy_eV": 0.07}, "notes_on_the_results": {"doubts": ["Its saddle wasn't followed down to the reactants and the products."]}}, {"equation": "[C₆H₁₅O₃Si]* + Ru(tmm)(CO)₃ → [C₆H₁₅O₃Si]Ru(tmm)(CO)₂* + CO, where the inhibitor's group is in square brackets", "doubts": ["Some of these results are doubtful; see the notes after them."], "r²SCAN+rVV10": {"reaction_energy_with_the_by_product_in_the_gas_eV": 1.1}, "notes_on_the_results": {"doubts": ["Its saddle wasn't followed down to the reactants and the products."]}}]}, "SiO₂": {"note": "These take the layer as given, though r²SCAN+rVV10 doesn't show it to stay at 150 or 250 or 350 °C.", "whole_molecule": {"held_by": "no bond or hydrogen bond, going by distances", "shortest_distances_Å": {"its H to an inhibitor's O": 2.31}, "height_of_its_Ru_above_the_undisturbed_layer's_highest_heavy_atom_Å": 2.4, "bader_charge_of_the_bound_molecule_e": -0.01, "binding_energy_eV": {"r²SCAN+rVV10": -0.45, "rev-vdW-DF2": -0.4, "optB88-vdW": -0.62, "HSE06-D3(BJ)": -0.46, "ωB97M-V": -0.5, "spread": "0.22 eV (49%)"}, "vibrations": "estimated", "desorption": {"log10_rate_constant_per_second": {"r²SCAN+rVV10": ["at once", "at once", "at once"], "rev-vdW-DF2": ["at once", "at once", "at once"], "optB88-vdW": [11.5, 12.7, "at once"], "HSE06-D3(BJ)": ["at once", "at once", "at once"], "ωB97M-V": [12.9, "at once", "at once"]}}}, "fastest_reaction_by_r²SCAN+rVV10_at_250_C": {"equation": "[C₅H₁₃O₂Si]* + Ru(tmm)(CO)₃ → [C₅H₁₃O₂Si]Ru(tmm)(CO)₂* + CO, where the inhibitor's group is in square brackets", "doubts": ["Some of these results are doubtful; see the notes after them."], "sort": "an attack at a lone pair of the inhibitor's O", "lengths_at_its_top_Å": {"Ru–C, parting": 2.89, "Ru–O, forming": 2.84}, "reaction_energy_with_the_by_product_in_the_gas_eV": {"r²SCAN+rVV10": 1.23, "rev-vdW-DF2": 1.31, "optB88-vdW": 1.04, "HSE06-D3(BJ)": 1.27, "ωB97M-V": 0.89, "spread": "0.42 eV (34%)"}, "desorption_barrier_of_the_by_product_eV": {"r²SCAN+rVV10": 0.12, "rev-vdW-DF2": 0.07, "optB88-vdW": 0.14, "HSE06-D3(BJ)": 0.09, "ωB97M-V": 0.12, "spread": "0.07 eV (58%)"}, "vibrations": "estimated", "log10_prefactor_per_second_at_250_C": 13.0, "notes_on_the_results": {"doubts": ["Its saddle wasn't followed down to the reactants and the products."]}}}}, "precursor_on_a_layer_with_one_molecule_missing": {"Pt(111)": {"note": "These take the layer as given, though r²SCAN+rVV10 doesn't show it to stay at 250 or 350 °C.", "cell": "1.67 nm², with 150 atoms in the slab and its layer, 2×2 k-points and a cutoff of 570 eV", "not_searched": ["No further reaction was searched, since in the learned potential the precursor reacts freely with the face itself."], "whole_molecule": {"held_by": "bonding of its C to the face's Pt and bonding of its Ru to the face's Pt", "shortest_distances_Å": {"its Ru to the face's Pt": 2.56, "its C to the face's Pt": 2.01}, "height_of_its_Ru_above_the_undisturbed_layer's_highest_heavy_atom_Å": -3.4, "bader_charge_of_the_bound_molecule_e": -0.08, "binding_energy_eV": {"r²SCAN+rVV10": -3.73, "rev-vdW-DF2": -3.14, "optB88-vdW": -3.29, "spread": "0.59 eV (16%)"}, "vibrations": "estimated", "desorption": {"log10_prefactor_per_second_at_250_C": 19.0, "log10_rate_constant_per_second": {"r²SCAN+rVV10": [-24.4, -16.1, -10.4], "rev-vdW-DF2": [-17.4, -10.4, -5.7], "optB88-vdW": [-19.2, -11.9, -6.9], "spread": [7.0, 5.7, 4.7]}}}, "fastest_reaction_by_r²SCAN+rVV10_at_250_C": {"equation": "Ru(tmm)(CO)₃ → Ru(tmm)(CO)₂* + CO*", "doubts": ["Some of these results are doubtful; see the notes after them."], "sort": "scission of its Ru–CO bond", "lengths_at_its_top_Å": {"Ru–C, parting": 2.71}, "reaction_energy_eV": {"r²SCAN+rVV10": -3.68, "rev-vdW-DF2": -3.06, "optB88-vdW": -3.19, "spread": "0.62 eV (17%)"}, "vibrations": "estimated", "log10_prefactor_per_second_at_250_C": 13.2, "notes_on_the_results": {"doubts": ["By r²SCAN+rVV10 at 250 °C its product mostly falls back, so its rate rests on the assumed further step, and would be higher if that is quicker, as when its parts move apart on the metal or one of them desorbs."]}}}, "SiO₂": {"note": "These take the layer as given, though r²SCAN+rVV10 doesn't show it to stay at 150 or 250 or 350 °C.", "whole_molecule": {"held_by": "no bond or hydrogen bond, going by distances", "shortest_distances_Å": {"its H to the face's O": 2.3}, "height_of_its_Ru_above_the_undisturbed_layer's_highest_heavy_atom_Å": -0.2, "bader_charge_of_the_bound_molecule_e": -0.01, "binding_energy_eV": {"r²SCAN+rVV10": -0.84, "rev-vdW-DF2": -0.77, "optB88-vdW": -1.09, "HSE06-D3(BJ)": -0.84, "ωB97M-V": -0.88, "spread": "0.32 eV (38%)"}, "vibrations": "estimated", "desorption": {"log10_prefactor_per_second_at_250_C": 17.6, "log10_rate_constant_per_second": {"r²SCAN+rVV10": [8.9, 10.6, 11.7], "rev-vdW-DF2": [9.7, 11.2, 12.2], "optB88-vdW": [6.0, 8.2, 9.7], "HSE06-D3(BJ)": [8.8, 10.5, 11.6], "ωB97M-V": [8.4, 10.2, 11.4], "spread": [3.7, 3.0, 2.5]}}}, "other_reactions": [{"equation": "O–H* + Ru(tmm)(CO)₃ → O–Ru(CO)₃(tmm·H)*", "doubts": ["Some of these results are doubtful; see the notes after them."], "r²SCAN+rVV10": {"reaction_energy_eV": -0.36}, "notes_on_the_results": {"doubts": ["At 250 °C its product mostly falls back.", "Its saddle wasn't followed down to the reactants and the products."]}}, {"equation": "[C₅H₁₃O₂Si]* + Ru(tmm)(CO)₃ → [C₅H₁₃O₂Si]Ru(tmm)(CO)₂* + CO, where the inhibitor's group is in square brackets", "doubts": ["Some of these results are doubtful; see the notes after them."], "r²SCAN+rVV10": {"reaction_energy_with_the_by_product_in_the_gas_eV": 1.01}, "notes_on_the_results": {"doubts": ["Its saddle wasn't followed down to the reactants and the products."]}}]}}, "comparison": {"about": "These are calculated steps on ideal slabs, and no forecast of whether or where a film grows, even where the methods agree. A rule that we built on such steps called 22 of 50 published cases of selective deposition rightly (44%), where always saying “no selectivity” gets 25. What follows comes from the same states as the rates above. The precursor's uptake is how often an empty site gains it for at least a second. Where the bound molecule stays that long, every collision is assumed to count, less any that a calculated saddle before that state turns back. Otherwise it's the collisions times the chance of its likeliest reaction that leaves its central atom there. It has a range where a product can fall back or carry that atom off, or where the whole molecule, if it ignored its neighbours, would fill most sites but leaves within a second, as the further step that uses that state up takes a second or no time. Where r²SCAN+rVV10 has a by-product leave within that second, its calculated exit is the further step, and gives no range. By our own criterion the inhibitor stays where a lone molecule takes the layer's form within 100 s at 100 Pa, and then can't return to the gas within a second. A form that loses an H to a metal, or an acidic one to a bare metallic nitride's N or a metal's adsorbed O (whose hop to the metal is assumed), stays instead unless it's over 0.2 eV uphill in free energy, with that H adsorbed or gone as H₂ at 0.1 Pa, and always where we lack the H's energy. The layer is then taken to be complete, unless heat removes one of its molecules, or takes one over the top of a scission on a metal (other than a β hydrogen's), within a second, which may only thin it, and the precursor then has no rate. Nor has it where a form that wouldn't last crosses such a top, or loses one of two fragments other than H, sooner than it returns to the gas. Otherwise, where no form stays the surface is taken to be clean, though a few molecules may still break there, and where only another form does, whose layer wasn't calculated, the precursor has no rate. A layer is full by our own cut-off on what a further molecule gains, and a missing molecule's site is as it was before the inhibitor came. Further bonds, cross-links and reactions of a molecule's leftover ligands are left out, and only a few sorts of loss were searched. A form that has given off a by-product is assumed not to return, though on a hydroxylated oxide it might, by taking a neighbouring OH's proton.", "the_inhibitor's_fate": {"Pt(111)": {"r²SCAN+rVV10": ["stays", "thins or decomposes", "thins or decomposes"], "rev-vdW-DF2": ["thins or decomposes", "has no known fate (its layer's energies and a lone molecule's disagree)", "doesn't stay"], "optB88-vdW": ["stays", "thins or decomposes", "has no known fate (its layer's energies and a lone molecule's disagree)"]}, "SiO₂": {"r²SCAN+rVV10": ["reacts too slowly to stay", "reacts too slowly to stay", "reacts too slowly to stay"], "rev-vdW-DF2": ["reacts too slowly to stay", "reacts too slowly to stay", "reacts too slowly to stay"], "optB88-vdW": ["reacts too slowly to stay", "stays", "stays"], "HSE06-D3(BJ)": ["reacts too slowly to stay", "reacts too slowly to stay", "reacts too slowly to stay"], "ωB97M-V": ["reacts too slowly to stay", "reacts too slowly to stay", "reacts too slowly to stay"]}}, "log10_of_the_precursor's_uptake_on_Pt(111)_over_that_on_SiO₂": {"without the inhibitor": {"r²SCAN+rVV10": [7.6, 8.0, "7.0 to 9.6"], "rev-vdW-DF2": [8.5, "7.9 to 9.6", "7.5 to 11.0"], "optB88-vdW": [4.5, "4.7 to 6.4", "4.8 to 8.3"], "spread": [4.0, 3.3, 2.7]}}, "at_250_C": {"the inhibitor": "By r²SCAN+rVV10, on Pt(111) the inhibitor thins or decomposes, and on SiO₂ it reacts too slowly to stay. On Pt(111) the layer's form lasts only if the H that it loses is carried off. On Pt(111) heat removes a better-held molecule of the layer in about 10^-3 s (C₆H₁₅O₃Si* → C₆H₁₄O₃Si + H*, +2.0 eV), which may only thin it, as it's crowded. What that leaves can differ from the calculated gap. On Pt(111) H₂ removes a better-held molecule of the layer in very roughly 10^-3 s (C₆H₁₅O₃Si* + H₂ → Si(nPr)(OMe)₃ + H*, +0.5 eV), which may only thin it, as it's crowded. What that leaves can differ from the calculated gap. On SiO₂ the inhibitor would react in about 10^3.2 s, so a longer dose or a slightly lower barrier would leave some of it. By rev-vdW-DF2, on Pt(111) it has no known fate (its layer's energies and a lone molecule's disagree). By optB88-vdW, on SiO₂ it stays.", "without the inhibitor": "By r²SCAN+rVV10, on Pt(111) the precursor binds by 4.0 eV and stays, and is assumed to be taken up at every collision, which is an upper limit, as any barrier on its way in is left out. On Pt(111) its bound state already has a bond far longer than in the gas, and so is partly reacted. On SiO₂ the precursor is taken up by reacting (O–H* + Ru(tmm)(CO)₃ → O–Ru(CO)₃(tmm·H)*), at about 10^-4 s⁻¹. Its calculated uptake is at least tenfold faster on Pt(111) by all 3 methods."}}, "run_times": {"about": "Measured hours of all the calculations that this pair draws on, most of which other records share. A card is a GPU.", "programs": ["dft", "dft", "PET-MAD-S 1.6.0", "dft-python", "simple-dftd3 1.7"], "r²SCAN+rVV10": {"core_hours": 3104.15}, "rev-vdW-DF2": {"core_hours": 394.47}, "optB88-vdW": {"core_hours": 376.02}, "HSE06-D3(BJ)": {"core_hours": 3.44, "card_hours": 0.26}, "ωB97M-V": {"core_hours": 17.34, "card_hours": 0.55}, "searches, and other runs": {"core_hours": 1069.18, "card_hours": 0.28}}}